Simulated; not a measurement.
{"formula": "LiEu2RuO6", "space_group": "P2_1/c", "property": "magnetic ordering temperature, exchange couplings and magnons", "method": {"name": "r²SCAN+U (U = 5.4 eV on Eu) linear response, with a classical Monte Carlo", "program": "The DFT code and UppASD 6.0.2", "known_error": "Our tests had too few crystals with such spins to give its error."}, "notes": ["These values belong to the calculated collinear order, which may well not be the real one, and another order would have others.", "The spins are turned slightly, with all the electrons free to relax, and the energy is mapped on E = −Σ J e·e over pairs of unit vectors, so a positive J favours parallel spins.", "The response is on a k-mesh of 50 points, with 412 empty bands and a smearing of 0.05 eV.", "The Curie–Weiss temperature is much rougher than an ordering temperature, and can have the wrong sign where couplings compete.", "With a U the couplings and magnons may still be too strong. Classical spins order too low, which can hide that in the temperature.", "An element's sites are numbered as they come in the structure.", "The remaining notes are on the crystal's structure and ground state.", "r²SCAN puts Eu's filled 4f levels too high, which narrows the gap of a compound of divalent Eu or closes it, and its volume can be 5% too small. It also binds trivalent Eu too weakly, by about 0.6 eV for each Eu atom beyond its usual error, in our test against measurement.", "Beside the open 4f shell of trivalent Ce, Eu or Yb, the gap in r²SCAN usually opens at the 4f levels, and was 4 to 8 times too narrow in our tests on five oxides.", "r²SCAN can choose the wrong magnetic order, or give one to a crystal that really has none."], "caution": "Some of these results are doubtful; see the notes after them.", "structure": {"cell": {"a": 5.391, "b": 5.669, "c": 9.288, "beta": 125.05}, "sites": [["Li", "2a", 0, 0, 0], ["Eu", "4e", 0.2422, 0.0642, 0.7493], ["Ru", "2d", 0.5, 0, 0.5], ["O", "4e", 0.154, 0.1764, 0.4552], ["O", "4e", 0.2775, 0.7053, 0.4529], ["O", "4e", 0.346, 0.0295, 0.2535]], "relaxed_in": "r²SCAN", "starting_structure": "a calculated one from the Alexandria database"}, "values": {"neel_temperature_K": null}, "ground_state": {"method": "r²SCAN", "program": "dft", "energy_above_hull_meV_per_atom": 0, "magnetic_order": "antiferromagnetic"}, "notes_on_the_results": {"notes": ["None of the figures below is given as a value, since its Eu has the moment of the trivalent ion, whose real orbital moment cancels its spin, so that the real crystal may lack the model's spins on Eu.", "In this calculation it is an insulator. Its spins are Eu 5.99 and Ru 2.92 μB, with what they induce around them. The moments on O1 (0.12 μB), O2 (0.13 μB) and O3 (0.14 μB) count as induced, and not as spins.", "The chief couplings in meV, each with the first atom's number of such neighbours and how their spins lie: Eu–Ru −2.14 (1 at 3.12 Å, opposed), +1.41 (1 at 3.30 Å, parallel), −0.42 (1 at 3.33 Å, opposed), +2.27 (1 at 3.72 Å, opposed); Eu–Eu +0.02 (3 at 3.86 Å, opposed), 0.00 (1 at 3.88 Å, parallel); Ru–Ru −1.58 (4 at 5.44 Å, parallel), −2.81 (4 at 5.47 Å, opposed), −2.96 (2 at 5.67 Å, parallel). They are chosen by strength, number and nearness, and the strongest left out is Ru–Ru −1.16 (2 at 5.39 Å, opposed).", "All of one atom's couplings add up to: Eu +1.81, Ru +5.11 meV. In such a sum each counts as positive where it favours this order. The model fades them out between 7 and 14 Å, and each sum is of the faded ones, though the chief couplings are given whole. Couplings that aren't listed change these sums markedly. In the model, parallel spins lie 4.8 meV per spin above this order, with the structure held.", "Cooled in UppASD, the model ends in a spiral or canted state, 3.2 meV per spin below this order. That gain is 68.5% of the cooled state's energy. In that state the Eu–Ru pairs at 3.72 Å that are opposed in this order have a mean cosine of +0.83, and the Ru–Ru pairs at 5.67 Å that are parallel in this order have a mean cosine of −0.94.", "In a classical Monte Carlo (UppASD) the cooled state orders at 17 K, against 48 K in mean field. That state isn't the collinear order that was calculated. Couplings from small turns may not hold so far from the calculated order, so they suggest only that turning some spins would lower it. The Curie–Weiss temperature is −5.4 K for these classical spins.", "In our tests this response put near neighbours' couplings up to about 4 meV too far in favour of the order that it started from. With couplings as weak as these, that can decide whether the order is stable, and raise its temperature and its magnons' energies and speeds.", "With the same couplings, quantum spins that all had one S would have mean-field and Curie–Weiss temperatures (S + 1)/S times as large as these classical ones. But the model's moments differ in size, and if the real spins do too, no such factor holds.", "The remaining notes are on the crystal's structure and ground state.", "Its Eu has a moment of about 6 μB, which marks it as trivalent, or nearly so. The real trivalent ion has no moment in its ground state, since its orbital moment, which is left out here, cancels its spin. r²SCAN also puts its one empty majority-spin 4f level at or just above the Fermi level, which closes any real gap or makes it far too narrow.", "Against the structure on which the magnetic orders were first compared, the lowest one's relaxation shifts atoms by up to 0.08 Å.", "The ground state leaves out spin–orbit coupling, which is strong on Ru, and can change or remove the moments, and with them the order and any gap."]}, "run_times": {"this_property": ["r²SCAN+U single point (40 atoms, 32 k-points, spin-polarised, light settings): 10 s on 16 vCPUs (AMD EPYC).", "r²SCAN+U single point with exchange couplings (40 atoms, 50 k-points, spin-polarised): 59 min on 16 vCPUs (Intel Xeon).", "UppASD, classical Heisenberg Monte Carlo temperature scan with the model's ground state (12 spins and 1,716 couplings per cell, supercells of some thousands of spins): 52 s on 16 vCPUs (Intel Xeon).", "Together these used 16 vCPU-hours."]}}